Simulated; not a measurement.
{"formula": "Rb2Ca2Si3O9", "space_group": "Pc", "property": "orbital make-up of the electronic states", "method": {"name": "r²SCAN, with Löwdin's projections of the states", "program": "our DFT code", "known_error": "In our tests on 61 crystals, our DFT code and VASP agreed within 0.05 eV on a centre and 1 point on a share nine times in ten, but another choice of orbitals often changes a share by 10 to 60% of itself, and typically moves a centre by 0.1 eV, or by 0.3 for an early metal's d and 0.7 for a metal's p."}, "notes": ["Our DFT code projects the states on free atoms' orbitals, made orthogonal by Löwdin's method, and our own script averages over energy, so counts and shares are approximate.", "A shell's centre is the mean energy of the middle 80% of its filled states, over all its element's atoms, and its marks are the means around their 10% and 90% points. Its count includes its share of the bonds, so a formally empty shell has one too.", "What a shell has below the lowest energy that is counted, as in the 2s bands of N, O and F, is left out, so its count can be short.", "Energies are from the valence-band top, and states are counted down to −12 eV, or −17 for Rb 4p. A shell may have gaps between its marks, so its centre is a mean and needn't be a level. Weight in a distant band can pull a mark far out, and the centre too.", "The shares of the highest filled and the lowest empty state are means over any states that are degenerate with them. Those within 0.3 eV can differ, since a flatter band nearby can outweigh that state.", "The empty d shell of Ca is projected on for the shares, and not for the counts.", "The d shell of Ca is wide enough to take in part of the neighbours' states, so its weight in the filled states can be too high.", "These states are calculated without spin–orbit coupling, which would split Rb 4p.", "The remaining notes are on the crystal's structure and ground state.", "The gap in r²SCAN is typically 20 to 30% too narrow, by our tests."], "caution": "Some of these results are doubtful; see the notes after them.", "structure": {"cell": {"a": 6.605, "b": 7.408, "c": 12.115, "beta": 119.18}, "sites": [["Rb", "2a", 0, 0.0904, 0], ["Rb", "2a", 0.3882, 0.1597, 0.374], ["Ca", "2a", 0.4342, 0.3338, 0.6873], ["Ca", "2a", 0.9028, 0.4349, 0.4184], ["Si", "2a", 0.4357, 0.3625, 0.9572], ["Si", "2a", 0.6758, 0.0848, 0.1804], ["Si", "2a", 0.9907, 0.2433, 0.7246], ["O", "2a", 0.0368, 0.3232, 0.6161], ["O", "2a", 0.2493, 0.2144, 0.8533], ["O", "2a", 0.3017, 0.4933, 0.0067], ["O", "2a", 0.4525, 0.042, 0.6368], ["O", "2a", 0.5515, 0.4653, 0.8849], ["O", "2a", 0.6315, 0.2338, 0.0686], ["O", "2a", 0.7667, 0.1794, 0.3153], ["O", "2a", 0.8277, 0.3532, 0.7642], ["O", "2a", 0.896, 0.0334, 0.6861]], "relaxed_in": "r²SCAN", "starting_structure": "a calculated one from the Materials Project"}, "values": {"filled_shells": {"Rb 4p": {"electrons_per_atom": 6.0, "centre_eV": -9.03, "lower_mark_eV": -9.3, "upper_mark_eV": -8.9}, "Si 3p": {"electrons_per_atom": 0.9, "centre_eV": -3.72, "lower_mark_eV": -6.8, "upper_mark_eV": -1.3}, "O 2p": {"electrons_per_atom": 5.2, "centre_eV": -1.97, "lower_mark_eV": -5.1, "upper_mark_eV": -0.3}}, "shares_within_0.3_eV_of_the_valence_band_top_percent": {"O 2p": 95, "Ca 3d": 2, "the rest": 2}, "shares_within_0.3_eV_of_the_conduction_band_bottom_percent": {"Ca 3d": 3, "O 2p": 2, "Si 3p": 1, "the rest": 94}, "shares_of_the_highest_filled_state_percent": {"O 2p": 96, "Ca 3d": 1, "Si 3p": 1, "the rest": 2}, "shares_of_the_lowest_empty_state_percent": {"Ca 3d": 3, "Si 3p": 1, "the rest": 96}}, "ground_state": {"method": "r²SCAN", "program": "our DFT code", "energy_above_hull_meV_per_atom": 0, "magnetic_order": "none"}, "notes_on_the_results": {"notes": ["The highest energy at which Rb 4p holds most of the states is −8.84 eV, and the next band begins 0.75 eV above that.", "The rest of the states lies in shells that aren't named, such as most elements' outer s, or in no orbital, as between the atoms. At the conduction-band bottom it is so large that the named shells are a poor description. Most metals' empty p shells aren't projected on, so their neighbours' counts and shares take in part of that weight."]}, "run_times": {"this_property": ["Our DFT code, r²SCAN single point with density of states, 2 runs (32 atoms, 48 k-points, 432-point k-mesh for the density of states): 2.3 to 3.0 min each on 16 vCPUs (AMD EPYC).", "Of these, the runs added for the analysis of the shells (methods run: r²SCAN) used 47 vCPU-minutes.", "Of these, the runs added for the analysis of the band edges (methods run: r²SCAN) used 37 vCPU-minutes.", "A calculation may also rest on runs that weren't added for it."]}}